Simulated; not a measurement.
{"formula": "YPt3", "space_group": "Pm-3m", "property": "surface energy and work function", "of": {"face": "(1 1 0)", "termination": "half a plane of Pt, with YPt at 1.45 Å beneath it as cut"}, "method": {"name": "r²SCAN on a slab", "program": "dft", "known_error": "In our r²SCAN tests, work functions were 0.2 eV too low on average and up to 0.7 (37 faces of 16 crystals), and five elements' mean surface energies within 21% of measurement; compounds' are untested."}, "notes": ["The surface stress is rough: in our test on one face of a metal, it went from 0.8 to 1.9 N/m with the mesh and the thickness.", "The cut leaves half of one plane on each side, and a face that ends in a whole plane can have very different values.", "The cut breaks 25.3 Pt–Pt (2.90 Å) and 25.3 Y–Pt (2.90 Å) bonds per nm², for the two new faces together.", "The slab is bare and stoichiometric. A learned potential (PET-OMat) chose its cut and starting positions, from which r²SCAN relaxed it. A reconstruction may have been missed, and no other thickness was tried.", "The values leave out spin–orbit coupling."], "values": {"surface_energy_J_per_m2": 1.88, "work_function_eV": 4.26, "tensile_surface_stress_averaged_over_directions_N_per_m": 1.3, "outer_atoms_move_out_from_slab_middle_A": {"Pt": -0.23}}, "structure": {"cell": {"a": 4.096}, "sites": [["Y", "1a", 0, 0, 0], ["Pt", "3c", 0, 0.5, 0.5]], "relaxed_in": "r²SCAN", "starting_structure": "a measured one from the Crystallography Open Database", "slab": {"atoms": 40, "thickness_A": 14.5, "surface_cell": {"a": 5.79, "b": 8.19, "gamma": 90.0}}}, "ground_state": {"method": "r²SCAN", "program": "dft", "energy_above_hull_meV_per_atom": 0, "magnetic_order": "none"}, "notes_on_the_results": {"notes": ["Another cut of this face gives 1.96 J/m², as the mean of its two sides."]}, "run_times": {"this_property": ["The learned potential PET-OMat, first guess at the structure, which DFT may not use (4 atoms): 13 s on 4 vCPUs (Intel Xeon).", "The learned potential PET-OMat, screening and relaxations of candidate slabs, 3 runs (at most 112 atoms): from 24 s (1 face) to 87 s (8 faces) on 16 vCPUs, summing to 2.3 min.", "r²SCAN relaxation in a fixed cell, 2 runs (cell with vacuum, 4 steps): 49 s (28 atoms, 49 k-points) and 1.9 min (40 atoms, 35 k-points) on 4 vCPUs.", "r²SCAN relaxation in a fixed cell, 3 runs (cell with vacuum, 4 steps): from 14 s (16 atoms, 81 k-points) to 33 s (32 atoms, 49 k-points) on 16 vCPUs (AMD EPYC), summing to 73 s.", "r²SCAN single point, 6 runs: from 16 s (4 atoms, 3,136 k-points) to 57 s (8 atoms, 1,610 k-points) on 4 vCPUs, summing to 3.2 min.", "r²SCAN single point, 3 runs (cell with vacuum): from 16 s (16 atoms, 196 k-points) to 54 s (32 atoms, 100 k-points) on 16 vCPUs (AMD EPYC), summing to 1.7 min.", "r²SCAN single point (40 atoms, 70 k-points, cell with vacuum): 4 s on one H100 GPU.", "Together these used 1.8 vCPU-hours and 4 s of an H100.", "These runs were for 5 cuts of its faces together."]}}